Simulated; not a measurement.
{"formula": "Cr2GeC", "space_group": "P6_3/mmc", "property": "the elastic constants, and the bulk, shear and Young's moduli", "method": {"name": "small strains, starting from the crystal as relaxed in vdW-DF2", "program": "VASP 6.6.1", "run_in": "vdW-DF2", "as_run": ["VASP strained the relaxed crystal, in vdW-DF2."], "in_general": "The cell is strained slightly along each independent direction, its atoms are relaxed, and the elastic constants are read from the stresses, in the ground state's own method and magnetic order. The moduli are Hill's means for a dense polycrystal at 0 K. They say how a perfect crystal gives at first, and nothing of when it yields or breaks. Our DFT code, VASP or ABINIT gives the forces and stresses, and our own scripts fit the constants to them. Outside our DFT code they also relax the atoms, and they correct VASP's stress for its cutoff."}, "notes": ["VASP strained the relaxed crystal, in vdW-DF2."], "structure": {"cell": {"a": 3.044, "c": 12.183}, "sites": [["Cr", "4f", "1/3", "2/3", 0.5851], ["Ge", "2c", "1/3", "2/3", 0.25], ["C", "2a", 0, 0, 0]], "relaxed_in": "vdW-DF2", "starting_structure": "a calculated one from the Materials Project"}, "values": {"bulk_modulus_in_GPa": 139, "shear_modulus_in_GPa": 66, "Young's_modulus_in_GPa": 172}, "notes_on_the_results": {"notes": ["Elastic constants in GPa (atoms relaxed under strains of about 2%, x along a and y in the plane of a and b, averaged over magnetic domains): C₁₁ = 217, C₁₂ = 106, C₁₃ = 88.9, C₃₃ = 250, C₄₄ = 73.8.", "A polycrystal, by Hill's mean: bulk modulus 139 GPa, shear modulus 66.4 GPa, Young's modulus 172 GPa, Poisson's ratio 0.29."]}, "run_times": {"this_calculation": ["The learned potential PET-OMat, finite-difference Hessian to precondition DFT's relaxation, 7 runs (16 atoms): 8 to 9 s each on 4 vCPUs (Intel Xeon), summing to 61 s.", "VASP, vdW-DF2 relaxation in a fixed cell for the elastic constants, 7 runs (16 atoms, 1,045 k-points, spin-polarised): from 25 min (2 steps) to 4.7 h (3 steps) on 32 vCPUs, summing to 14 h.", "Together these used 463 vCPU-hours."]}}